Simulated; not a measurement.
{"formula": "Zr2Te3", "space_group": "R-3", "property": "relaxed structure and formation energy", "method": {"name": "r²SCAN+rVV10", "program": "dft", "known_error": "On compounds with a large volume per atom in our tests, it missed measured formation enthalpies by 0.06 eV per atom and volumes by 1.7% on average. Its competing phases and elements may have used any of our builds. Put on one zero, their energies agreed within 0.13 meV per atom in nine of ten, but about one magnetic run in fifty ended in another state."}, "notes": ["A learned potential took the relaxation's first steps, and DFT finished it. No distortion of lower symmetry was looked for, except any that an order of spins or orbitals brings, so the crystal may be unstable against one.", "The values with spin–orbit coupling rest on a further run, with no atom moved. All the others leave it out.", "The hull is built from a list of measured and predicted phases of these elements, in the same method. Most of those were relaxed by a learned potential and then loosely by DFT, which in a few left the potential's cell as it was.", "In our tests the cohesive energies of 22 transition metals missed by 0.4 eV per atom on average, and a compound carries its elements' errors in proportion.", "The states at the Fermi level are averaged over about 0.1 eV.", "A label such as Zr1 counts that element's sites, in the structure's order.", "The formation energy is relative to ω-Zr (lower in r²SCAN+rVV10 than its usual form) and trigonal Te.", "The relaxed crystal is itself among the listed phases, one from the Materials Project."], "caution": "Some of these results are doubtful; see the notes after them.", "structure": {"cell": {"a": 6.984, "c": 20.132}, "sites": [["Zr", "3a", 0, 0, 0], ["Zr", "3b", 0, 0, 0.5], ["Zr", "6c", 0, 0, 0.1608], ["Te", "18f", 0.0024, 0.3486, 0.9214]], "relaxed_in": "r²SCAN+rVV10", "before_relaxation": {"source": "a calculated one from the Materials Project", "space_group": "R-3", "cell": {"a": 7.03, "c": 20.265}, "sites": [["Zr", "3a", 0, 0, 0], ["Zr", "3b", 0, 0, 0.5], ["Zr", "6c", 0, 0, 0.1607], ["Te", "18f", 0.0021, 0.3465, 0.9206]]}}, "values": {"formation_energy_eV_per_atom": -1.077, "energy_above_hull_meV_per_atom": 2, "cohesive_energy_eV_per_atom": 4.97, "band_gap_eV": 0.0, "states_at_fermi_level_per_eV_per_atom": 0.43, "unenhanced_sommerfeld_coefficient_mJ_per_K2_per_mol_of_atoms": 1.01, "density_g_per_cm3": 6.62, "volume_Å3_per_atom": 28.35, "magnetic_order": "none", "formation_energy_with_spin_orbit_eV_per_atom": -1.069, "band_gap_with_spin_orbit_eV": 0.0, "states_at_fermi_level_with_spin_orbit_per_eV_per_atom": 0.43, "dimensions_of_bonding": 3, "is_polar": false, "nearest_neighbours_Å": {"Zr–Te": 2.9}, "neighbours": {"Zr1": "6 Te at 2.90 Å and 2 Zr at 3.24 Å [ZrTe₆ octahedron, angles 87 to 93°]", "Zr2": "6 Te at 2.90 Å [ZrTe₆ octahedron, angles 86 to 94°]", "Zr3": "6 Te (3 at 2.94 and 3 at 2.95 Å) and 1 Zr at 3.24 Å [ZrTe₆ octahedron, angles 83 to 93°]", "Te": "4 Zr (2 at 2.90, 1 at 2.94 and 1 at 2.95 Å)"}, "lowest_mixture_of_other_formulas": [{"formula": "Zr5Te8", "space_group": "C2/m", "share_of_atoms": 0.867, "formation_energy_eV_per_atom": -1.08, "structure_is_by_analogy": true}, {"formula": "ZrTe", "space_group": "P-6m2", "share_of_atoms": 0.133, "formation_energy_eV_per_atom": -1.074, "structure_is_from": "the Materials Project"}], "energy_above_that_mixture_meV_per_atom": 2}, "notes_on_the_results": {"notes": ["Through its 6 Te, Zr1 shares faces with 2 Zr, and corners with 12 Zr (Zr–Te–Zr 130 to 131°). Through its 6 Te, Zr2 shares edges with 6 Zr, and corners with 6 Zr (Zr–Te–Zr 130°). Through its 6 Te, Zr3 shares a face with 1 Zr, edges with 6 Zr, and corners with 3 Zr (Zr–Te–Zr 131°).", "Another structure of this formula, one from Alexandria in space group P2_1/m, lies 2 meV per atom above the crystal, which counts as a tie, and has nearly the same volume.", "No lower state came from starting with parallel or opposed spins."]}, "run_times": {"relaxation_and_ground_state": ["The learned potential PET-MAD, first guess at the structure, which DFT may not use (10 atoms): 12 s on 4 vCPUs (Intel Xeon).", "r²SCAN+rVV10 single point, 3 runs (10 atoms): from 10 s (128 k-points, light settings) to 12 s (50 k-points, spin-polarised) on 4 vCPUs (AMD EPYC), summing to 33 s.", "r²SCAN+rVV10 single point, 7 runs: from 5 s (10 atoms, 5×5×5 k-mesh, spin-polarised, light settings) to 24 s (20 atoms, 64 k-points, spin-polarised, light settings) on 16 vCPUs (AMD EPYC), summing to 86 s.", "r²SCAN+rVV10 relaxation (10 atoms, 162 k-points, 6 steps): 12 s on 16 vCPUs (AMD EPYC).", "r²SCAN+rVV10 single point with band energies (10 atoms, 196 k-points, bands at 138 k-points): 17 s on 16 vCPUs (Intel Xeon).", "r²SCAN+rVV10 single point with density of states (10 atoms, 81 k-points, 648-point k-mesh for the density of states): 7 s on 16 vCPUs (AMD EPYC).", "r²SCAN+rVV10+SOC single point with density of states (10 atoms, 81 k-points, 648-point k-mesh for the density of states): 22 s on 16 vCPUs (AMD EPYC).", "Together these used 41 vCPU-minutes."]}}